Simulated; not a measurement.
{"formula": "Cs2PtF6", "space_group": "P-3m1", "property": "effective masses", "method": {"name": "r²SCAN without spin–orbit coupling or phonons, as the bare bands' conductivity masses, averaged over each edge's carriers at 300 K", "program": "The DFT code and BoltzTraP2 26.3.1"}, "notes": ["A carrier's mass is the harmonic mean over directions.", "The distance to the next band is the least at one k-point, among the states within 0.1 eV of the edge.", "Spin–orbit coupling on its heavy atoms can change the masses markedly.", "The remaining notes are on the crystal's structure and ground state.", "In our tests on compounds of Rh, Ir, Pd, Pt or Au with oxygen or a halogen, the gap in r²SCAN was typically 30 to 50% narrower than HSE06's, which may itself be too wide.", "With spin–orbit coupling a gap in r²SCAN is usually too narrow, so it needn't be nearer the real one than the gap without."], "caution": "Some of these results are doubtful; see the notes after them.", "values": {"electron_mass_mₑ": 6.8, "electron_masses_by_direction_mₑ": {"in the ab plane": 5.3, "along c": 16}, "electron_density_of_states_mass_mₑ": 11, "effective_density_of_conduction_states_at_300_K_per_cm3": 8.9e+20, "conduction_bottom_at": "M", "distance_to_the_next_conduction_band_eV": 0.0, "hole_mass_mₑ": 19, "hole_masses_by_direction_mₑ": {"in the ab plane": 36, "along c": 10}, "hole_density_of_states_mass_mₑ": 27, "effective_density_of_valence_states_at_300_K_per_cm3": 3.5e+21, "valence_top_at": "L", "distance_to_the_next_valence_band_eV": 0.0}, "structure": {"cell": {"a": 6.231, "c": 5.009}, "sites": [["Cs", "2d", "1/3", "2/3", 0.2944], ["Pt", "1a", 0, 0, 0], ["F", "6i", 0.1512, 0.8488, 0.7865]], "relaxed_in": "r²SCAN", "starting_structure": "a calculated one from the Materials Project"}, "ground_state": {"method": "r²SCAN", "program": "dft", "energy_above_hull_meV_per_atom": 0, "magnetic_order": "none"}, "notes_on_the_results": {"on_the_method": {"known_error": "We have no test on bands as narrow as its electrons' and holes', whose masses depend strongly on the functional, and whose real carriers often hop as small polarons."}}, "run_times": {"this_property": ["r²SCAN single point with band energies, 3 runs (9 atoms, 80 k-points): from 6 s (bands at 20 k-points) to 10 s (bands at 51 k-points) on 4 vCPUs (AMD EPYC), summing to 22 s.", "r²SCAN single point with band energies, 3 runs (9 atoms, 80 k-points): from 6 s (bands at 211 k-points) to 14 s (bands at 320 k-points) on 16 vCPUs (AMD EPYC), summing to 30 s.", "BoltzTraP2, band interpolation and Boltzmann transport (9 atoms, 5 bands, 242 irreducible k-points): 5 s on 4 vCPUs (AMD EPYC).", "Together these used 9.8 vCPU-minutes."]}}